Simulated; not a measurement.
{"title": "Cl* + H* → HCl(g), at the two atoms of one dimer (Si–Cl and Ge–H) on otherwise H-covered Si(001)-2×1", "sort": "recombinative desorption", "process": "epitaxy on Si from the vapour, or its doping, pretreatment or contamination", "equation": "Cl* + H* → HCl(g)", "surface": "H-covered Si(001)-2×1: rows of dimers, eight to a cell. Each dangling bond bears H, except at the reacting site. The site is the two atoms of one dimer (Si and Ge), of which the first bears Cl and the second H. In the equation, * marks a group on the surface.", "series": [{"series": "recombinative desorption, as the reaction changes (crystal: Si; face: (001)-2×1; cover of the other sites: H; site: the two atoms of one dimer; site's atoms: Si and Ge)", "what_changes": "the reaction", "here": "Cl* + H* → HCl(g), at the two atoms of one dimer (Si–Cl and Ge–H)"}, {"series": "recombinative desorption, as the site's atoms change (reaction: Cl* + H* → HCl(g); crystal: Si; face: (001)-2×1; cover of the other sites: H; site: the two atoms of one dimer)", "what_changes": "the site's atoms", "here": "at the two atoms of one dimer (Si–Cl and Ge–H)"}, {"series": "recombinative desorption, as the cover of the other sites changes (reaction: Cl* + H* → HCl(g); crystal: Si; face: (001)-2×1; at the two atoms of one dimer (Si–Cl and Ge–H))", "what_changes": "the cover of the other sites", "here": "H"}, {"series": "recombinative desorption, as the crystal changes (reaction: Cl* + H* → HCl(g); face: (001)-2×1; cover of the other sites: H; strain: that of growth on Si; at the two atoms of one dimer (Si–Cl and Ge–H))", "what_changes": "the crystal", "here": "Si"}, {"series": "recombinative desorption, as the face changes (reaction: Cl* + H* → HCl(g); crystal: Si; cover of the other sites: H; site's atoms: Si and Ge)", "what_changes": "the face", "here": "(001)-2×1, at the two atoms of one dimer (Si–Cl and Ge–H)"}, {"series": "recombinative desorption, as the site changes (reaction: Cl* + H* → HCl(g); crystal: Si; face: (001)-2×1; cover of the other sites: H; site's atoms: Si and Ge)", "what_changes": "the site", "here": "at the two atoms of one dimer (Si–Cl and Ge–H)"}], "method": {"slab": "The slab has 7 atomic layers, and was built at the bulk's r²SCAN+rVV10 lattice constants. Its lowest two layers are held, as is the underside's ending of H. The top's reconstruction and cover were chosen, and weren't tested against others. For this record DFT relaxed all but the 64 held atoms of the slab's 160 (GeSi₁₁₁H₄₇Cl), in a periodic cell of 15.37 by 15.37 Å at 90° (2.36 nm²) that is 25 Å high.", "dft": "Plane-wave PAW DFT in our DFT code, with a cutoff of 510 eV (around which the plane waves fade out), the single k-point (0.25, 0.25), Gaussian smearing of 0.02 eV and a dipole correction. Each gas is one molecule in a box, at the same cutoff. Structures were converged on r²SCAN+rVV10's own forces, to 0.03 eV/Å unless a doubt says otherwise, by our optimiser, in which a learned potential only chooses the next point. Each energy is then a single point with a search for lower electronic states, magnetic ones included. The values in HSE06-D3(BJ), rev-vdW-DF2, RPBE and ωB97M-V are such single points on r²SCAN+rVV10's structures, and not those methods' own minima or saddles. RPBE has no dispersion term, so can put a state that dispersion binds, as it does a large adsorbed molecule, far too high.", "search": "Paths were searched with the potential PET-MAD (PET-MAD-S 1.6, learned from r²SCAN without spin), with D3(BJ) added. From 3 choices of reacting atoms it relaxed 189 poses with the bonds half made, tried to climb from 3 of them to saddles, and drove the bonds from 20 other starts, and found 23 paths, repeats included. 2 of the lowest paths were then tried in DFT. The record gives one that runs downhill from the gas if there is one, and otherwise the lowest, preferring those without side reactions. A lower path, or another reaction altogether, may exist.", "clusters": "A value “on a cluster” is the slab's in ωB97M-V, plus the named method's less ωB97M-V's on H13ClGeSi8, which is cut from each structure around the reacting atoms, with H on its 12 cut bonds. A gas is its own cluster. Those runs are our DFT code's, all-electron and scalar-relativistic, with the functionals in x2c-TZVPPall with added diffuse functions, and with no counterpoise correction. CCSD(T) is on restricted Hartree–Fock orbitals, with a frozen core and frozen natural orbitals, in x2c-TZVPPall, and MP2 adds the step to x2c-QZVPPall with diffuse functions, without extrapolating. Whatever the cluster leaves out, such as most of a molecule's binding by dispersion, stays the hybrid's. As a test of the cut, the change from r²SCAN+rVV10 to ωB97M-V in the reaction energy differs by 0.04 eV between cluster and slab, or 2% of that value.", "zero_point_terms": "They are harmonic, from the vibrations of 8 atoms at and around the reacting bonds, with all the others held. Each is for r²SCAN+rVV10's own states, and needn't suit a method whose value is between others."}, "known_errors": ["This sort of step missed our check against measurements. Against 6 measured barriers to the desorption of H₂ from Si, Ge and diamond, and of HCl and HBr from Ge, with zero-point terms added and the lowest of our mechanisms for each, r²SCAN+rVV10 was off by 0.33 eV on average (15% of their mean size), and too high in 4. On the same structures the error was 0.34 eV (15%) in HSE06-D3(BJ), 0.43 eV (19%) in rev-vdW-DF2, 0.49 eV (21%) in RPBE. Of 8 differences over 0.3 eV between those cases, r²SCAN+rVV10 had the right sign in 8, and was off by 0.63 eV (39%) on average. Most of the references rest on desorption peaks with an assumed prefactor, and are uncertain by about 15%. The largest misses, on diamond, are each for one mechanism. ", "In 94 random steps of this kind, a second search with two to four times the tries found a path more than 0.1 eV lower, or one with no barrier, in 6, where barriers averaged 1.0 eV. Six slower ones hadn't ended, and neither search can find a mechanism that wasn't among its routes.", "On our structures, mostly of non-metals, VASP's single points repeated 133 of r²SCAN+rVV10's barriers to 0.008 eV on average (1% of their mean size), and 159 reaction energies to 0.012 eV (1%). A finer k-mesh moved such values by under 0.01 eV on average (under 1%), and by 0.17 eV at most.", "Energies are electronic ones, extrapolated to no smearing, with no zero-point, thermal or entropy terms and no spin–orbit coupling. They hold for this slab and coverage, and the slab's size wasn't varied for this case."], "reacting_bonds": {"site_and_mechanism": "the two groups join and leave", "bonds_to_form": ["Cl160–H159"], "bonds_to_break": ["Ge12–H159"], "pairs_that_the_search_drew_together": ["Si11–H159"], "bonds_free_to_break_or_stay": ["Si11–Cl160"]}, "outcome": "No saddle was found. The atoms were dragged into the product's bonding, and fell out of it when they were let go. So as far as it was followed, the step needs only the rise to the products apart. The rest of the way to the gas wasn't calculated.", "values": [{"quantity": "rise with no saddle", "definition": "The energy of the products apart less that of the surface before the step. r²SCAN+rVV10 found no saddle on the way. The other methods didn't test for one.", "eV": {"r²SCAN+rVV10": 2.7, "CCSD(T) on a cluster": 2.7, "HSE06-D3(BJ)": 2.66, "rev-vdW-DF2": 2.38, "RPBE": 2.05, "ωB97M-V": 2.8}, "agreement": "The slab's 4 methods with dispersion span 0.42 eV, or 16% of r²SCAN+rVV10's value.", "zero_point_term_to_add_eV": {"r²SCAN+rVV10": -0.07}}, {"quantity": "reaction energy", "definition": "The energy of the products apart less that of the surface before the step. It's negative where the step releases energy. The surface after is the lowest of 3 relaxed forms.", "eV": {"r²SCAN+rVV10": 2.7, "CCSD(T) on a cluster": 2.7, "HSE06-D3(BJ)": 2.66, "rev-vdW-DF2": 2.38, "RPBE": 2.05, "ωB97M-V": 2.8}, "agreement": "The slab's 4 methods with dispersion agree on the sign, and span 0.42 eV, or 16% of r²SCAN+rVV10's value. RPBE, without dispersion, has the same sign as r²SCAN+rVV10.", "zero_point_term_to_add_eV": {"r²SCAN+rVV10": -0.07}}], "notes": ["HSE06-D3(BJ)'s values are less sure, since the program warned of the surface after the step (dispersion reference change)."], "states": {"about": "All of these are r²SCAN+rVV10's, unless a key names another method. An atom's number is its place in the cell, and a bonded neighbour is any atom within about 1.3 times the sum of the covalent radii, which at a saddle can be a mere contact. Energies count from the surface before the step, with any arriving gas far away. Stiff vibrations are the harmonic ones above 1300 cm⁻¹, of the atoms around the reacting bonds alone. Bader's charges are left out where their basins were doubtful, and on a slab with covalent bonds between like atoms, where their signs can mislead. Löwdin's are on another scale, and are too positive by the electrons that their orbitals miss, as their mean shows. A slab's gap and edges are those of the whole thin slab at its k-points, surface states and underside included, so they aren't the material's own. Those points omit Γ, so they can overstate even the slab's gap, and serve only to compare states. Where a molecule has no bound empty level, its LUMO is a state of its box. The dipole is the whole cell's, and is positive where its positive end is on top.", "in_order": [{"state": "the surface before the step", "is": "a minimum", "energy_eV": 0.0, "lengths_Å": {"Cl160–H159": 3.78, "Ge12–H159": 1.53, "Si11–H159": 3.32, "Si11–Cl160": 2.08}, "stiff_vibrations_per_cm": [2071], "bonded_neighbours_Å": {"Si11": "Cl160 2.08, Si27 2.35, Si23 2.35, Ge12 2.45", "Ge12": "H159 1.53, Si24 2.39, Si28 2.39, Si11 2.45", "H159": "Ge12 1.53", "Cl160": "Si11 2.08"}, "loewdin_charges_e": {"Si11": 0.4, "Ge12": 0.02, "H159": -0.01, "Cl160": -0.24, "mean of all atoms": 0.04}, "gap_eV": {"r²SCAN+rVV10": 1.97, "HSE06-D3(BJ)": 2.43}, "band_edges_from_the_vacuum_eV": {"r²SCAN+rVV10": {"highest_filled": -5.47, "lowest_empty": -3.49}, "HSE06-D3(BJ)": {"highest_filled": -5.72, "lowest_empty": -3.29}}, "dipole_e_Å": 0.08}, {"state": "the path's start", "is": "a minimum", "energy_eV": 0.0, "lengths_Å": {"Cl160–H159": 3.78, "Ge12–H159": 1.53, "Si11–H159": 3.32, "Si11–Cl160": 2.08}}, {"state": "the path's end", "is": "no minimum, but the point to which the atoms were dragged", "energy_eV": 2.53, "lengths_Å": {"Cl160–H159": 1.28, "Ge12–H159": 3.33, "Si11–H159": 3.86, "Si11–Cl160": 4.15}}, {"state": "the surface after the step", "is": "a minimum", "bonded_neighbours_Å": {"Si11": "Si23 2.33, Si27 2.33, Ge12 2.40", "Ge12": "Si11 2.40, Si24 2.46, Si28 2.46"}, "loewdin_charges_e": {"Si11": 0.26, "Ge12": -0.19, "mean of all atoms": 0.04}, "gap_eV": {"r²SCAN+rVV10": 1.22, "HSE06-D3(BJ)": 1.63}, "band_edges_from_the_vacuum_eV": {"r²SCAN+rVV10": {"highest_filled": -5.27, "lowest_empty": -4.05}, "HSE06-D3(BJ)": {"highest_filled": -5.46, "lowest_empty": -3.83}}, "dipole_e_Å": 0.15}, {"state": "the leaving gas", "is": "a molecule of HCl", "lengths_Å": {"Cl160–H159": 1.28}, "stiff_vibrations_per_cm": [2972], "bonded_neighbours_Å": {"H159": "Cl160 1.28", "Cl160": "H159 1.28"}, "loewdin_charges_e": {"H159": 0.28, "Cl160": -0.19, "mean of all atoms": 0.05}, "homo_lumo_gap_eV": {"r²SCAN+rVV10": 7.77, "HSE06-D3(BJ)": 8.29}}]}, "structures": {"about": "Positions in Å of the reacting groups and the atoms that hold them, with the vacuum along +z. The slab is periodic in its plane, so two bonded atoms may be printed a cell apart. The minima and saddles are r²SCAN+rVV10's.", "the path's start": "Si11 8.37 7.69 14.96; Ge12 10.82 7.69 15.02; Si23 7.79 5.75 13.76; Si24 11.43 5.74 13.77; Si27 7.79 9.62 13.76; Si28 11.43 9.63 13.77; H159 11.33 7.69 16.47; Cl160 7.57 7.69 16.88", "the surface after the step": "Si11 8.76 7.69 14.56; Ge12 11.03 7.69 15.35; Si23 7.79 5.73 13.76; Si24 11.42 5.82 13.81; Si27 7.79 9.64 13.76; Si28 11.42 9.56 13.81"}, "run_times": ["relaxations with the learned potential PET-MAD and D3(BJ) (160 atoms): 23 s on 8 vCPUs (Intel Xeon).", "search for the step's paths with the learned potential PET-MAD and D3(BJ) (160 atoms): 3,121 s on 16 vCPUs (AMD EPYC).", "r²SCAN+rVV10 relaxation in our DFT code, with the learned potential PET-MAD choosing the steps, 4 runs (158 to 160 atoms): 50 to 90 s each on 16 vCPUs (AMD EPYC, Intel Xeon).", "r²SCAN+rVV10 single point in our DFT code, with a search for lower electronic states, 7 runs (158 to 160 atoms): 88 to 218 s each on 16 vCPUs (AMD EPYC, Intel Xeon).", "r²SCAN+rVV10 search for saddles and their ends in our DFT code, with the learned potential PET-MAD choosing the steps (160 atoms): 4,905 s on 16 vCPUs (AMD EPYC).", "r²SCAN+rVV10 relaxation of a molecule in our DFT code, with the learned potential PET-MAD choosing the steps (2 atoms): 19 s on 8 vCPUs (AMD EPYC).", "r²SCAN+rVV10 single point of a molecule in our DFT code, with a search for lower electronic states (2 atoms): 18 s on 8 vCPUs (AMD EPYC).", "rev-vdW-DF2 single point of a molecule in our DFT code, with a search for lower electronic states (2 atoms): 16 s on 8 vCPUs (AMD EPYC).", "RPBE single point of a molecule in our DFT code, with a search for lower electronic states (2 atoms): 10 s on 8 vCPUs (AMD EPYC).", "HSE06-D3(BJ) single point of a molecule in our DFT code, with a search for lower electronic states (2 atoms): 17 s on 8 vCPUs (AMD EPYC).", "ωB97M-V single point of a molecule in our DFT code, with a search for lower electronic states (2 atoms): 42 s on 8 vCPUs (AMD EPYC).", "rev-vdW-DF2 single point in our DFT code, with a search for lower electronic states, 2 runs (158 to 160 atoms): 80 to 81 s each on 16 vCPUs (AMD EPYC).", "RPBE single point in our DFT code, with a search for lower electronic states, 2 runs (158 to 160 atoms): 71 to 77 s each on 16 vCPUs (AMD EPYC).", "HSE06-D3(BJ) single point in our DFT code, with a search for lower electronic states, 2 runs (158 to 160 atoms): 22 to 23 s each on one H200.", "ωB97M-V single point in our DFT code, with a search for lower electronic states, 2 runs (158 to 160 atoms): 63 to 64 s each on one H200.", "r²SCAN+rVV10 force constants by finite differences in our DFT code, 2 runs (158 to 160 atoms): 382 to 616 s each on 16 vCPUs (AMD EPYC).", "r²SCAN+rVV10 force constants by finite differences in our DFT code (2 atoms): 33 s on 8 vCPUs (AMD EPYC).", "single points of a molecule or a capped cluster in HSE06-D3(BJ), ωB97M-V, r²SCAN+rVV10, in a triple-zeta basis, in our DFT code, 3 runs (2 to 23 atoms): 5 to 53 s each on 8 vCPUs (AMD EPYC).", "CCSD(T) of a molecule or a capped cluster in a triple-zeta basis, with MP2 in a quadruple-zeta one, in our DFT code, 2 runs (21 to 23 atoms): 116 to 173 s each on 32 vCPUs (AMD EPYC).", "CCSD(T) of a molecule or a capped cluster in a triple-zeta basis, with MP2 in a quadruple-zeta one, in our DFT code (2 atoms): 5 s on 8 vCPUs (AMD EPYC)."]}